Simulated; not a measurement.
{"material": "amorphous SiO₂/largely crystalline HfO₂ with an oxide layer of 75% Al and 25% Lu", "family": "dipole layers between amorphous silica and largely crystalline hafnia", "design": {"dopant": "Al", "codopant": "Lu", "share": 25}, "added_cations_1e14_per_cm2": {"Al": 5.44, "Lu": 1.81}, "method": "Learned potentials made this structure. NEP89 quenched the two films, and PET-MAD relaxed them, and then, with every mass set to 25 u, melted the middle of the stack at 5000 K, held it at 3200 K for 4.5 ps, cooled it to 1400 K in 9 ps and then to 100 K, and relaxed it. r²SCAN at 500 eV (PAW, Γ point, dipole correction) then relaxed it for up to 12 steps, towards 0.12 eV/Å. Atoms tagged 0 stayed where the potentials put them, and those tagged 2 moved as one body. The undoped stacks' and crystalline oxides' values were calculated beforehand in the DFT code, with the same PAW files. A threshold shift is the vacuum step of a blank, which is the same stack with a layer of HfO₂, less this stack's.", "check_against_measurements": "This method missed its check: for six elements, differences between mean shifts were 0.32 V off, where 0.25 was allowed and predicting no change gives 0.44. That supports a large change's direction, and not its size. The other quantities are unchecked. Measured with Al alone, in other stacks: +40 mV for each 10¹⁴/cm² (Suarez-Segovia et al., IEEE Electron Device Letters), and +0.12 V for 0.56 nm of its oxide (Zheng et al., IEEE Transactions on Electron Devices, 2022). No measured shift was compared for Lu.", "limits": "There is no silicon channel, gate metal or fixed charge, and the layer was put at the interface by hand. The potentials have no explicit long-range electrostatics. PET-MAD's energies favour large dipoles more than r²SCAN's do, so it probably exaggerates differences between layers. The slab's free faces can set its gap. The melt's height is fixed by an assumed volume for each oxide, which the added thickness mostly repeats.", "note": "This is one small glass. Its step scatters from glass to glass by 0.6 to 1.2 V, depending on the layer, so only the mean of many is a prediction. A state's shares are as the DFT code divides it among the atoms, and another division would give other shares.", "zero_of_the_shifts": "The blank only adds HfO₂ to HfO₂, which should shift nothing, yet its vacuum step lies 0.26 ± 0.05 V from that of the stack with no layer, for an unknown cause. So the zero of these shifts is unsure by about that much, and those from the blank were mostly more negative than the measured ones. This layer's mean shift is negative from the blank and positive from the stack with no layer, so the calculation doesn't show which way it moves a threshold.", "threshold_shift_of_all_cells_V": {"mean": -0.041, "standard_error": 0.077, "cells": 127, "mean_from_the_stack_with_no_layer": 0.223}, "r2SCAN": {"vacuum_step_hafnia_less_silica_eV": -2.0, "slab_gap_eV": 3.977, "highest_filled_state_shares": {"O": 0.95, "Si": 0.03, "Hf": 0.0, "Al": 0.02, "Lu": 0.0}, "lowest_empty_state_shares": {"O": 0.4, "Si": 0.0, "Hf": 0.6, "Al": 0.0, "Lu": 0.0}, "threshold_shift_V": 0.611, "largest_force_left_eV_per_angstrom": 0.067, "dopants": {"Al": {"effective_coordination_number": 4.18, "oxygen_bond_angstrom": 1.798, "share_of_its_oxygens_on_Si": 0.39, "share_of_its_oxygens_on_Hf": 0.44}, "Lu": {"effective_coordination_number": 5.78, "oxygen_bond_angstrom": 2.217, "share_of_its_oxygens_on_Si": 0.17, "share_of_its_oxygens_on_Hf": 0.67}}, "Si_O_Si_bridges": 44, "oxygens_on_one_Si": 8, "O_O_bonds": 0}, "structure_from_the_learned_potentials": {"cell_angstrom": [10.5, 10.5, 29.0], "elements": "O O O Si O O Si Si O O O O O O Si O O Si Si O O O Si O O Si Si Si Si O O O Si Si O O O O O O O O O Si O Si O O O O O O Si Si Si O Si O Si O Si O O Si O Si Si O O O O O O O Hf O O O Hf O O O Hf O O O O Hf Hf Hf O Hf Hf Hf O Hf Hf O Hf O Hf Hf O O O Hf Hf O O O O O Hf O O O Hf O O O Hf Hf O Hf O Hf Hf O O O O O O O O O Hf O O O O O O O Al O O Al O O O O O Lu O Al Lu O O Al O Al O Al", "tags": "00101011101100111000011000001111010101111000110011001100011111110000110021212221121112122211212111211121221221111212221222212111111222112222121211111111111111111111", "positions_angstrom": [[1.993, 1.491, 9.072], [4.124, 2.274, 7.675], [0.633, 10.38, 11.55], [9.264, 4.665, 6.15], [8.964, 9.234, 10.592], [5.684, 2.677, 5.643], [4.498, 10.032, 9.728], [3.988, 3.882, 11.376], [7.804, 0.935, 10.371], [8.797, 4.752, 7.705], [10.082, 8.585, 13.18], [0.888, 5.838, 10.106], [2.145, 7.383, 8.135], [10.11, 0.345, 8.827], [6.694, 5.306, 10.862], [7.64, 9.903, 15.31], [3.669, 3.481, 9.849], [0.971, 0.713, 8.064], [4.201, 2.12, 6.069], [4.209, 0.537, 5.707], [8.827, 8.846, 6.16], [4.092, 2.582, 12.357], [8.66, 10.373, 9.454], [0.707, 1.694, 6.781], [6.186, 9.282, 6.14], [2.077, 8.446, 6.902], [9.853, 7.606, 6.47], [4.667, 9.713, 6.528], [4.706, 1.1, 12.096], [6.889, 8.743, 12.69], [8.158, 5.048, 11.536], [6.696, 4.689, 9.354], [0.854, 7.152, 9.1], [9.05, 3.709, 11.318], [7.365, 2.613, 7.774], [5.4, 4.64, 11.575], [4.688, 10.034, 8.116], [3.02, 9.603, 10.239], [1.578, 10.461, 14.568], [0.888, 8.277, 10.234], [3.905, 10.487, 12.902], [10.065, 7.369, 8.096], [2.804, 2.816, 5.496], [7.881, 3.848, 8.692], [4.753, 0.968, 10.468], [7.765, 1.196, 11.973], [1.689, 9.894, 7.507], [1.978, 3.761, 7.773], [0.14, 3.821, 11.482], [6.592, 6.875, 10.795], [3.549, 8.567, 6.227], [7.71, 10.076, 8.163], [1.756, 9.256, 11.174], [1.144, 5.094, 11.556], [2.926, 2.761, 8.642], [8.186, 3.61, 5.477], [1.425, 3.113, 6.388], [5.594, 9.072, 10.373], [1.142, 4.471, 14.348], [8.805, 0.252, 12.744], [5.909, 8.07, 11.613], [8.29, 2.677, 12.291], [6.283, 0.969, 12.672], [9.723, 9.619, 12.019], [9.304, 6.249, 5.734], [7.235, 2.443, 6.152], [7.643, 9.903, 6.553], [7.726, 0.898, 5.861], [8.885, 3.252, 9.781], [2.717, 4.787, 11.74], [0.268, 4.088, 5.817], [0.856, 7.983, 5.919], [8.306, 4.91, 23.47], [9.39, 8.452, 19.822], [1.761, 3.158, 23.094], [0.513, 3.022, 14.153], [8.303, 1.411, 23.466], [0.29, 10.159, 21.709], [9.676, 8.408, 21.995], [4.814, 1.763, 16.029], [4.599, 7.591, 12.402], [0.288, 3.16, 21.707], [5.39, 8.438, 18.253], [9.14, 10.05, 17.787], [9.525, 3.111, 17.918], [3.013, 10.166, 21.511], [4.118, 8.435, 19.837], [1.762, 10.159, 23.096], [1.762, 6.657, 23.09], [7.013, 6.658, 23.098], [2.758, 4.403, 14.731], [5.389, 4.959, 18.129], [4.428, 8.41, 21.992], [2.666, 10.181, 19.345], [3.056, 8.41, 23.462], [7.895, 10.16, 19.436], [7.992, 6.667, 19.408], [6.453, 6.712, 17.875], [7.009, 3.158, 23.095], [1.586, 8.384, 19.605], [8.032, 3.235, 19.371], [2.77, 3.189, 19.498], [0.613, 1.409, 23.522], [3.91, 6.893, 17.75], [3.056, 4.908, 23.461], [9.676, 1.409, 21.995], [10.444, 1.266, 18.045], [5.865, 8.412, 23.523], [5.538, 3.157, 21.705], [0.836, 5.546, 13.13], [9.402, 1.27, 19.807], [6.892, 4.928, 19.627], [5.41, 1.497, 18.071], [3.015, 6.66, 21.507], [1.234, 10.138, 17.876], [5.541, 6.66, 21.708], [4.423, 1.408, 21.995], [0.615, 4.911, 23.52], [6.521, 3.247, 17.838], [8.264, 10.159, 21.511], [7.011, 10.159, 23.095], [9.674, 4.909, 21.995], [8.306, 8.409, 23.468], [2.738, 6.206, 16.026], [0.615, 8.406, 23.521], [2.681, 6.697, 19.369], [0.106, 8.383, 18.032], [1.666, 4.814, 19.142], [2.575, 7.839, 14.896], [4.138, 1.352, 19.789], [9.384, 4.954, 19.839], [8.263, 6.659, 21.512], [0.29, 6.658, 21.701], [5.864, 4.908, 23.519], [6.906, 1.481, 19.572], [4.416, 4.913, 16.296], [4.427, 4.908, 21.991], [5.862, 1.408, 23.521], [3.009, 3.154, 21.508], [3.055, 1.41, 23.47], [4.155, 5.006, 19.806], [8.26, 3.162, 21.511], [1.45, 6.825, 17.607], [5.542, 10.16, 21.702], [0.975, 8.762, 14.28], [0.784, 5.266, 15.765], [3.917, 3.154, 17.914], [6.497, 9.591, 14.126], [10.439, 8.706, 15.888], [1.573, 1.627, 19.284], [10.041, 1.074, 16.0], [3.913, 10.065, 17.739], [9.261, 6.78, 17.85], [3.468, 0.136, 15.672], [6.406, 10.173, 17.927], [9.198, 9.995, 15.919], [10.467, 5.056, 17.815], [2.12, 8.587, 12.615], [6.818, 8.41, 19.71], [3.726, 8.672, 13.42], [4.892, 9.207, 14.792], [0.906, 1.55, 14.99], [2.233, 2.053, 16.076], [3.66, 3.21, 16.011]]}, "structure_after_r2SCAN": {"cell_angstrom": [10.5, 10.5, 29.0], "elements": "O O O Si O O Si Si O O O O O O Si O O Si Si O O O Si O O Si Si Si Si O O O Si Si O O O O O O O O O Si O Si O O O O O O Si Si Si O Si O Si O Si O O Si O Si Si O O O O O O O Hf O O O Hf O O O Hf O O O O Hf Hf Hf O Hf Hf Hf O Hf Hf O Hf O Hf Hf O O O Hf Hf O O O O O Hf O O O Hf O O O Hf Hf O Hf O Hf Hf O O O O O O O O O Hf O O O O O O O Al O O Al O O O O O Lu O Al Lu O O Al O Al O Al", "tags": "00101011101100111000011000001111010101111000110011001100011111110000110021212221121112122211212111211121221221111212221222212111111222112222121211111111111111111111", "positions_angstrom": [[1.993, 1.491, 9.072], [4.124, 2.274, 7.675], [0.621, 10.446, 11.41], [9.264, 4.665, 6.15], [8.941, 9.242, 10.556], [5.684, 2.677, 5.643], [4.517, 10.077, 9.718], [3.983, 3.953, 11.349], [7.812, 0.972, 10.349], [8.797, 4.752, 7.705], [10.139, 8.665, 13.095], [0.885, 5.797, 9.998], [2.145, 7.383, 8.135], [10.11, 0.345, 8.827], [6.693, 5.372, 10.83], [7.617, 10.292, 15.161], [3.666, 3.498, 9.844], [0.971, 0.713, 8.064], [4.201, 2.12, 6.069], [4.209, 0.537, 5.707], [8.827, 8.846, 6.16], [4.144, 2.675, 12.357], [8.656, 10.396, 9.433], [0.707, 1.694, 6.781], [6.186, 9.282, 6.14], [2.077, 8.446, 6.902], [9.853, 7.606, 6.47], [4.667, 9.713, 6.528], [4.749, 1.2, 12.074], [6.918, 8.803, 12.707], [8.15, 5.107, 11.515], [6.706, 4.724, 9.339], [0.854, 7.152, 9.1], [9.042, 3.768, 11.315], [7.365, 2.613, 7.774], [5.378, 4.737, 11.532], [4.688, 10.034, 8.116], [3.034, 9.647, 10.187], [1.539, 10.839, 14.363], [0.914, 8.242, 10.267], [3.957, 10.654, 12.987], [10.065, 7.369, 8.096], [2.804, 2.816, 5.496], [7.881, 3.848, 8.692], [4.746, 1.022, 10.461], [7.805, 1.252, 11.942], [1.689, 9.894, 7.507], [1.978, 3.761, 7.773], [0.132, 3.869, 11.464], [6.588, 6.942, 10.796], [3.549, 8.567, 6.227], [7.71, 10.076, 8.163], [1.762, 9.323, 11.106], [1.125, 5.147, 11.468], [2.926, 2.761, 8.642], [8.186, 3.61, 5.477], [1.425, 3.113, 6.388], [5.617, 9.153, 10.405], [1.076, 4.856, 14.213], [8.872, 0.325, 12.688], [5.929, 8.137, 11.632], [8.274, 2.74, 12.29], [6.32, 0.995, 12.642], [9.742, 9.669, 11.932], [9.304, 6.249, 5.734], [7.235, 2.443, 6.152], [7.643, 9.903, 6.553], [7.726, 0.898, 5.861], [8.874, 3.27, 9.795], [2.684, 4.812, 11.719], [0.268, 4.088, 5.817], [0.856, 7.983, 5.919], [8.212, 5.454, 23.212], [9.296, 8.987, 19.595], [1.668, 3.701, 22.836], [0.441, 3.417, 14.041], [8.209, 1.954, 23.208], [0.196, 10.702, 21.451], [9.582, 8.951, 21.737], [4.839, 2.249, 15.76], [4.604, 7.712, 12.431], [0.194, 3.703, 21.449], [5.315, 8.974, 17.93], [9.073, 10.564, 17.572], [9.441, 3.629, 17.668], [2.919, 10.709, 21.253], [4.052, 8.974, 19.549], [1.668, 10.702, 22.838], [1.668, 7.2, 22.832], [6.919, 7.201, 22.84], [2.693, 4.813, 14.578], [5.335, 5.505, 17.871], [4.334, 8.954, 21.735], [2.61, 10.711, 19.08], [2.962, 8.954, 23.204], [7.802, 10.693, 19.183], [7.894, 7.217, 19.15], [6.394, 7.244, 17.601], [6.915, 3.701, 22.837], [1.523, 8.906, 19.389], [7.948, 3.766, 19.11], [2.719, 3.719, 19.237], [0.519, 1.953, 23.264], [3.862, 7.324, 17.536], [2.962, 5.451, 23.203], [9.582, 1.952, 21.737], [10.363, 1.792, 17.823], [5.771, 8.955, 23.265], [5.444, 3.701, 21.447], [0.78, 5.832, 12.924], [9.314, 1.808, 19.568], [6.815, 5.47, 19.374], [5.353, 2.03, 17.815], [2.921, 7.203, 21.249], [1.144, 10.662, 17.692], [5.447, 7.203, 21.45], [4.33, 1.951, 21.737], [0.521, 5.454, 23.262], [6.457, 3.778, 17.595], [8.17, 10.702, 21.254], [6.917, 10.702, 22.837], [9.58, 5.452, 21.737], [8.212, 8.952, 23.21], [2.696, 6.586, 15.886], [0.521, 8.949, 23.263], [2.613, 7.22, 19.139], [0.051, 8.897, 17.842], [1.599, 5.326, 18.899], [2.556, 8.224, 14.833], [4.063, 1.889, 19.534], [9.299, 5.488, 19.596], [8.169, 7.202, 21.254], [0.197, 7.201, 21.443], [5.77, 5.452, 23.262], [6.822, 2.019, 19.33], [4.43, 5.385, 16.024], [4.333, 5.452, 21.733], [5.768, 1.951, 23.263], [2.915, 3.697, 21.25], [2.961, 1.953, 23.212], [4.088, 5.514, 19.563], [8.166, 3.705, 21.253], [1.38, 7.326, 17.406], [5.448, 10.703, 21.444], [0.977, 9.12, 14.165], [0.723, 5.705, 15.584], [3.841, 3.663, 17.629], [6.491, 9.769, 14.054], [10.416, 9.18, 15.729], [1.5, 2.189, 19.01], [10.009, 1.529, 15.784], [3.832, 10.586, 17.456], [9.182, 7.317, 17.621], [3.528, 0.6, 15.322], [6.334, 10.718, 17.671], [9.176, 10.458, 15.725], [10.367, 5.581, 17.611], [2.171, 8.81, 12.581], [6.72, 8.947, 19.419], [3.75, 8.818, 13.438], [4.942, 9.369, 14.831], [0.902, 1.931, 14.795], [2.281, 2.442, 15.787], [3.662, 3.663, 15.745]]}, "run_times": ["melt and quench of 2 cells with the learned potential PET-MAD, 64 runs (164 atoms): 2,126 to 6,002 s each on 4 vCPUs (AMD EPYC, Intel Xeon).", "r²SCAN relaxation, 128 runs (164 atoms): 113 to 1,000 s each on 16 vCPUs (AMD EPYC, Intel Xeon).", "HSE06 single point, 4 runs (164 atoms): 379 to 558 s each on 16 vCPUs (AMD EPYC)."]}